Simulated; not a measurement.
{"formula": "Cr2B3", "space_group": "Cmcm", "property": "relaxed structure and formation energy", "method": {"name": "r²SCAN", "program": "dft", "known_error": "On magnetic metals in our tests, it missed measured formation enthalpies by 0.08 eV per atom and volumes by 2% on average."}, "notes": ["A learned potential took the relaxation's first steps, and DFT finished it. No distortion of lower symmetry was looked for, except any that an order of spins or orbitals brings, so the crystal may be unstable against one.", "The hull is built from a list of measured and predicted phases of these elements, in the same method. Most of those were relaxed by a learned potential and then loosely by DFT, which in a few left the potential's cell as it was.", "In our tests the cohesive energies of 22 transition metals missed by 0.4 eV per atom on average, and a compound carries its elements' errors in proportion.", "The states at the Fermi level are averaged over about 0.1 eV.", "A label such as Cr1 counts that element's sites, in the structure's order.", "Our list of phases has no other structure of this formula, so none was compared.", "r²SCAN puts the magnetic metals Cr, Fe and Co too low in energy beside many of their compounds, so one that has been made can seem unstable, most of all where that element is among its competing phases. In our tests, the formation energies of CoSb, Co₂P, Zr₂Co, HfCo₂, FeGe, FeSi and Cr₃Si lay about 0.1 to 0.2 eV per atom above measured ones, but those of Pt's alloys with Cr or Fe (CrPt₃, FePt, FePt₃ and Fe₃Pt) lay about as far below.", "r²SCAN can give a metal moments that are too large, or that the real one lacks, and can choose the wrong order."], "caution": "Some of these results are doubtful; see the notes after them.", "values": {"formation_energy_eV_per_atom": -0.368, "energy_above_hull_meV_per_atom": 12, "cohesive_energy_eV_per_atom": 5.48, "band_gap_eV": 0.0, "states_at_fermi_level_per_eV_per_atom": 0.44, "unenhanced_sommerfeld_coefficient_mJ_per_K2_per_mol_of_atoms": 1.03, "density_g_per_cm3": 5.69, "volume_Å3_per_atom": 7.96, "magnetic_order": "antiferromagnetic", "kind_of_order_is_decided_in_this_method": true, "net_moment_μB_per_formula_unit": 0.0, "dimensions_of_bonding": 3, "is_polar": false, "nearest_neighbours_Å": {"B–B": 1.7, "Cr–B": 2.15}, "neighbours": {"Cr1": "12 B at 2.26 to 2.33 Å and 8 Cr at 2.77 to 3.02 Å", "Cr2": "7 B (2 at 2.15, 4 at 2.18 and 1 at 2.24 Å) and 10 Cr at 2.69 to 3.01 Å", "B1": "3 B (1 at 1.71 and 2 at 1.75 Å) and 6 Cr (2 at 2.15 and 4 at 2.26 Å)", "B2": "3 B (2 at 1.70 and 1 at 1.71 Å) and 6 Cr (4 at 2.28 and 2 at 2.31 Å)", "B3": "2 B at 1.75 Å (114° apart) and 7 Cr (4 at 2.18, 1 at 2.24 and 2 at 2.33 Å)"}, "lowest_mixture_of_other_formulas": [{"formula": "CrB2", "space_group": "P6/mmm", "share_of_atoms": 0.6, "formation_energy_eV_per_atom": -0.351, "structure_is_from": "the Materials Project"}, {"formula": "CrB", "space_group": "I4_1/amd", "share_of_atoms": 0.4, "formation_energy_eV_per_atom": -0.424, "structure_is_from": "the Materials Project"}], "energy_above_that_mixture_meV_per_atom": 12}, "measured": ["Measured at an unlisted temperature: a = 3.026 Å, b = 18.115 Å and c = 2.954 Å (Okada et al., Journal of Solid State Chemistry, 1987; COD 1510903). The relaxed volume is 1.7% smaller. In the measured cell, the relaxed fractional coordinates put every atom within 0.02 Å of its measured place.", "Measured: density 5.6 g/cm³ (orthorhombic).", "Measured: volume 8.10 Å³/atom (diffraction)."], "structure": {"cell": {"a": 3.011, "b": 18.015, "c": 2.935}, "sites": [["Cr", "4c", 0, 0.0731, 0.25], ["Cr", "4c", 0, 0.7964, 0.25], ["B", "4c", 0, 0.3813, 0.25], ["B", "4c", 0, 0.4762, 0.25], ["B", "4c", 0, 0.6722, 0.25]], "relaxed_in": "r²SCAN", "before_relaxation": {"source": "a measured one from the Crystallography Open Database", "space_group": "Cmcm", "cell": {"a": 3.026, "b": 18.115, "c": 2.954}, "sites": [["Cr", "4c", 0, 0.0723, 0.25], ["Cr", "4c", 0, 0.7963, 0.25], ["B", "4c", 0, 0.3814, 0.25], ["B", "4c", 0, 0.4764, 0.25], ["B", "4c", 0, 0.6713, 0.25]]}}, "notes_on_the_results": {"notes": ["The formation energy is relative to antiferromagnetic bcc Cr and α-rhombohedral B.", "The relaxed crystal is itself among the listed phases, one from the Materials Project, and the Materials Project or the COD lists a sample in its space group.", "In its magnetic order, a distortion strains the crystal by up to 0.2% and shifts atoms by up to 0.01 Å, which is averaged out in the structure that is given."]}, "run_times": {"relaxation_and_ground_state": ["r²SCAN single point, 12 runs (10 atoms): from 5 s (640 k-points, light settings) to 3.7 min (560 k-points, spin-polarised, light settings) on 4 vCPUs, summing to 14 min.", "r²SCAN single point, 16 runs (spin-polarised): from 17 s (10 atoms, 800 k-points, light settings) to 4.4 min (20 atoms, 320 k-points, light settings) on 16 vCPUs, summing to 28 min.", "r²SCAN relaxation, with its SCF unconverged (10 atoms, 448 k-points, spin-polarised, 2 steps): 1.9 min on 16 vCPUs (AMD EPYC).", "r²SCAN relaxation, 5 runs (spin-polarised): from 84 s (10 atoms, 384 k-points, 9 steps) to 6.1 min (20 atoms, 240 k-points, 7 steps) on 16 vCPUs, summing to 18 min.", "r²SCAN single point with band energies (20 atoms, 640 k-points, bands at 404 k-points, spin-polarised): 2.0 min on 16 vCPUs (AMD EPYC).", "Together these used 14 vCPU-hours."]}}